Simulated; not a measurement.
{"formula": "Ag3AsO4", "space_group": "C2/c", "property": "quasiparticle band gap", "method": {"name": "G₀W₀ from r²SCAN with the DFT code's correction for the incomplete basis, without phonons or spin–orbit coupling, but for the values that name the coupling", "program": "The DFT code, with the basis correction from", "known_error": "In our tests on 29 compounds of Ag, G₀W₀ from r²SCAN with the basis correction and the self-energy's diagonal alone missed 16 measured band gaps by 0.2 eV on average (by 7% in the median) and by 0.4 at worst, and was too wide in 4 and too narrow in 12. It lay from 0.27 eV below to 0.70 eV above the 13 measured optical gaps, which excitons can lower, and differed from them by 9% in the median. Spin–orbit coupling was included in those tests."}, "notes": ["For the gap with spin–orbit coupling, each band edge is moved as the coupling moves it in r²SCAN.", "Excitons absorb light below this gap: by some tens of meV in a covalent semiconductor, by up to several tenths of an eV in an oxide, and by 1 to 4 eV where molecular ions or separate groups, such as NO₂⁻ or VO₄³⁻, hold them.", "Coordinates of k are in the reciprocal axes of the conventional cell."], "structure": {"cell": {"a": 10.14, "b": 4.985, "c": 10.296, "beta": 115.47}, "sites": [["Ag", "4a", 0, 0, 0], ["Ag", "8f", 0.2348, 0.4473, 0.0924], ["As", "4e", 0, 0.5202, 0.25], ["O", "8f", 0.0897, 0.3252, 0.3973], ["O", "8f", 0.1214, 0.2841, 0.7195]], "relaxed_in": "r²SCAN", "starting_structure": "a guess, made by putting other elements into another crystal's structure, and relaxing or resizing it with learned potentials"}, "values": {"band_gap_eV": 1.59, "gap_type": "indirect", "valence_top_at": "near k = (0, 0.59, 0)", "conduction_bottom_at": "Γ", "least_direct_gap_eV": 2.1, "least_direct_gap_at": "Γ", "numerical_error_eV": 0.25, "quasiparticle_weight_at_valence_top": 0.73, "quasiparticle_weight_at_conduction_bottom": 0.77, "gap_between_the_same_states_in_r²SCAN_eV": 0.37, "gap_between_the_same_states_with_bare_exchange_eV": 7.6, "band_gap_with_spin_orbit_eV": 1.58, "least_direct_gap_with_spin_orbit_eV": 2.08}, "measured": ["Measured on Ag3AsO4 (P-43n): band gap 1.55 eV (powder, diffuse reflectance).", "Measured on Ag3AsO4 (P-43n): band gap 1.6 eV (powder)."], "ground_state": {"method": "r²SCAN", "program": "dft", "energy_above_hull_meV_per_atom": 0, "band_gap_eV": 0.37, "magnetic_order": "none"}, "notes_on_the_results": {"notes": ["On 32 k-points, with the screening and the empty bands cut off at 100 eV, G₀W₀'s gap is an unconverged 1.20 eV between the final edge states. Extrapolating the mesh, from 15 and 32 points, changes that by +0.01 eV. The DFT code's own correction for the incomplete basis, taken from two further runs on that finer mesh, one without it and one with it and with the program's own choice of bands and screening cutoff, changes it by +0.37 eV. An edge lies between the mesh's points, where the correction is interpolated. The numerical error is about ±0.25 eV, mostly from the basis. The basis's share of that error isn't measured for this crystal, but is taken as 40% of the correction, and at least 0.25 eV.", "G₀W₀ more than doubles r²SCAN's gap, so it depends more than usual on that start. In our tests on 14 such crystals (with an extrapolated basis), a start from HSE06 gave 0.1 to 1.3 eV more, with a median of 0.45.", "The compact d levels of Ag converge very slowly with the basis in GW, so where they form a band edge, the gap rests on the DFT code's correction for that basis, and may be off by a few tenths of an eV.", "Spin–orbit coupling changes r²SCAN's gap by under 0.02 eV.", "As is usual, this G₀W₀ takes only the self-energy's diagonal, and linearises the quasiparticle equation. The weights Z are from the runs without the basis correction.", "The DFT code gives the quasiparticle levels and their correction for the basis, and our own scripts extrapolate them in k-points and interpolate them onto a denser mesh of k-points."]}, "run_times": {"this_property": ["G₀W₀@r²SCAN quasiparticle energies with their ground state (16 atoms, 15 k-points, 630 bands, 100 eV screening cutoff): 28 s on 4 vCPUs (AMD EPYC).", "G₀W₀@r²SCAN quasiparticle energies with their ground state (16 atoms, 32 k-points, 630 bands, 100 eV screening cutoff): 26 s on 16 vCPUs (AMD EPYC).", "r²SCAN single point with band energies, 2 runs (16 atoms, 120 k-points): 20 s (bands at 13 k-points) and 24 s (bands at 2 k-points) on 4 vCPUs (AMD EPYC).", "G₀W₀@r²SCAN quasiparticle energies without the basis correction, with their ground state (16 atoms, 32 k-points, 630 bands, 100 eV screening cutoff): 4.7 min on 4 vCPUs (Intel Xeon).", "G₀W₀@r²SCAN quasiparticle energies with the basis correction, with their ground state (16 atoms, 32 k-points, 425 bands, 100 eV screening cutoff): 4.8 min on 4 vCPUs (Intel Xeon).", "r²SCAN+SOC single point with band energies (16 atoms, 64 k-points, with a search for the band edges over many further k-points): 23 s on 16 vCPUs (AMD EPYC).", "Together these used 56 vCPU-minutes."]}}